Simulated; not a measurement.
{"formula": "Cs5I4Cl", "space_group": "Immm", "property": "refractive index and optical absorption", "method": {"name": "r²SCAN with spin–orbit coupling, by independent particles, with the shift that would give HSE06's gap without the coupling, and without excitons, local fields or phonons", "program": "dft", "known_error": "In our tests it missed 15 measured gaps of compounds of Tl, Pb or Bi by 0.4 eV on average, mostly too low, and eight refractive indices were 4% too high."}, "notes": ["Each transition is smeared by 0.1 eV, which limits how well an onset is placed.", "The onsets rest on HSE06's gap, which is too narrow in such halides, and leave out excitons, which lower a real edge and so take back part of that error. In our tests on five, that gap lay from 1.5 eV under the measured edge of absorption to 0.3 above it.", "The remaining notes are on the crystal's structure and ground state.", "The gap of a halide in r²SCAN+rVV10 is typically 25 to 35% too narrow, by our tests.", "With spin–orbit coupling a gap in r²SCAN+rVV10 is usually too narrow, so it needn't be nearer the real one than the gap without."], "values": {"refractive_index_at_long_wavelengths": 1.68, "electronic_permittivity": 2.83, "refractive_index_at_589_nm": 1.72, "birefringence_at_long_wavelengths": 0.005, "birefringence_at_589_nm": 0.006, "abbe_number": 28, "onset_of_direct_absorption_at_1_per_μm_eV": 4.74, "onset_above_band_gap_eV": 0.07, "onset_of_direct_absorption_at_10_per_μm_eV": 5.31, "direct_absorption_at_589_nm_per_μm": 0, "efficiency_of_an_ideal_solar_cell_0.5_μm_thick_by_direct_absorption_percent": 0.0}, "structure": {"cell": {"a": 5.295, "b": 7.551, "c": 26.643}, "sites": [["Cs", "2a", 0, 0, 0], ["Cs", "4i", 0, 0, 0.2043], ["Cs", "4i", 0, 0, 0.4133], ["I", "4j", 0.5, 0, 0.101], ["I", "4j", 0.5, 0, 0.3081], ["Cl", "2d", 0.5, 0, 0.5]], "relaxed_in": "r²SCAN+rVV10", "starting_structure": "a calculated one from the Alexandria database"}, "ground_state": {"method": "r²SCAN+rVV10", "program": "dft", "energy_above_hull_meV_per_atom": 53, "magnetic_order": "none"}, "notes_on_the_results": {"notes": ["Every transition is moved up by 0.43 eV, which without the coupling would make the least direct gap 4.97 eV, as in HSE06. The coupling narrows r²SCAN's least direct gap by 0.30 eV, to 4.24 eV, which the shift makes 4.68 eV. It narrows r²SCAN's band gap by 0.30 eV, and the same change turns the 4.97 eV in HSE06 into 4.68 eV.", "The polarisations' onsets lie close together: their spread, from where one reaches 1 per μm to where all do, is 0.05 eV.", "Up to 12 eV, the mean ε₂, smoothed by 0.1 eV, has a peak of 4.3 at 8.2 eV.", "Without the coupling, by the same functional and shift, absorption would reach 1 per μm at 5.02 eV, which is 0.05 eV above its band gap of 4.97 eV; the spread between polarisations would be 0.09 eV; the index at 589 nm would be 1.71; the Abbe number would be 28.7; a film's efficiency would be 0.0%."]}, "run_times": {"this_property": ["r²SCAN single point, 2 runs (10 atoms): 13 s (25 k-points) and 17 s (80 k-points) on 4 vCPUs (Intel Xeon).", "r²SCAN single point with band energies, 2 runs (10 atoms, 25 k-points): 11 s (bands at 4 k-points) and 37 s (bands at 38 k-points) on 4 vCPUs (Intel Xeon).", "HSE06 single point with band energies (10 atoms, 15 k-points, bands at 6 k-points): 21 s on 16 vCPUs (Intel Xeon).", "r²SCAN+SOC single point with band energies (10 atoms, 25 k-points, with a search for the band edges over many further k-points): 28 s on 16 vCPUs (Intel Xeon).", "r²SCAN+SOC single point with independent-particle optics (10 atoms, 25 k-points, 675-point k-mesh for the optics, 292 bands): 11 min on 16 vCPUs (Intel Xeon).", "r²SCAN single point with independent-particle optics (10 atoms, 25 k-points, 675-point k-mesh for the optics, 146 bands): 49 s on 16 vCPUs (Intel Xeon).", "r²SCAN single point with independent-particle optics (10 atoms, 36 k-points, 18-point k-mesh for the optics, 146 bands, k·p interpolation between the k-points): 1.8 min on 4 vCPUs (Intel Xeon).", "Together these used 3.5 vCPU-hours."]}}